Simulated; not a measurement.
{"formula": "Zr3Sn2Se8", "space_group": "C2/m", "property": "orbital make-up of the electronic states", "method": {"name": "r²SCAN+rVV10, with Löwdin's projections of the states", "program": "our DFT code", "known_error": "In our tests on 61 crystals, our DFT code and VASP agreed within 0.05 eV on a centre and 1 point on a share nine times in ten, but another choice of orbitals often changes a share by 10 to 60% of itself, and typically moves a centre by 0.1 eV, or by 0.3 for an early metal's d and 0.7 for a metal's p."}, "notes": ["Our DFT code projects the states on free atoms' orbitals, made orthogonal by Löwdin's method, and our own script averages over energy, so counts and shares are approximate.", "A shell's centre is the mean energy of the middle 80% of its filled states, over all its element's atoms, and its marks are the means around their 10% and 90% points. Its count includes its share of the bonds, so a formally empty shell has one too.", "Energies are from the valence-band top, and states are counted down to −17 eV. A shell may have gaps between its marks, so its centre is a mean and needn't be a level. Weight in a distant band can pull a mark far out, and the centre too.", "The shares of the highest filled and the lowest empty state are means over any states that are degenerate with them. Those within 0.3 eV can differ, since a flatter band nearby can outweigh that state.", "The rest of the states lies in shells that aren't named, such as most elements' outer s, or in no orbital, as between the atoms. Most metals' empty p shells aren't projected on, so their neighbours' counts and shares take in part of that weight.", "These states are calculated without spin–orbit coupling, which would split Se 4p and Sn 5p."], "caution": "The crystal's structure or ground state is in some doubt; see the notes after the results.", "values": {"filled_shells": {"Zr 4d": {"electrons_per_atom": 2.7, "centre_eV": null, "lower_mark_eV": null, "upper_mark_eV": -1.2}, "Sn 5s": {"electrons_per_atom": 1.9, "centre_eV": -5.77, "lower_mark_eV": -8.7, "upper_mark_eV": -0.7}, "Sn 5p": {"electrons_per_atom": 1.6, "centre_eV": null, "lower_mark_eV": null, "upper_mark_eV": -1.8}, "Se 4p": {"electrons_per_atom": 4.6, "centre_eV": -2.74, "lower_mark_eV": -4.6, "upper_mark_eV": -1.0}}, "shares_within_0.3_eV_of_the_valence_band_top_percent": {"Se 4p": 64, "Sn 5s": 19, "Zr 4d": 11, "Sn 5p": 2, "the rest": 3}, "shares_within_0.3_eV_of_the_conduction_band_bottom_percent": {"Zr 4d": 76, "Se 4p": 11, "Sn 5p": 7, "Sn 5s": 1, "the rest": 5}, "shares_of_the_highest_filled_state_percent": {"Se 4p": 67, "Sn 5s": 20, "Zr 4d": 9, "Sn 5p": 1, "the rest": 2}, "shares_of_the_lowest_empty_state_percent": {"Zr 4d": 83, "Sn 5p": 7, "Se 4p": 5, "Sn 5s": 1, "the rest": 4}}, "structure": {"cell": {"a": 14.494, "b": 7.68, "c": 6.749, "beta": 107.25}, "sites": [["Zr", "2a", 0, 0, 0], ["Zr", "4h", 0, 0.2623, 0.5], ["Sn", "4i", 0.2513, 0, 0.8341], ["Se", "4i", 0.1093, 0, 0.3982], ["Se", "4i", 0.3835, 0, 0.5614], ["Se", "8j", 0.1119, 0.2426, 0.9013]], "relaxed_in": "r²SCAN+rVV10", "starting_structure": "a calculated one from the Alexandria database"}, "ground_state": {"method": "r²SCAN+rVV10", "program": "our DFT code", "energy_above_hull_meV_per_atom": 82, "magnetic_order": "none"}, "notes_on_the_results": {"notes": ["Part of Zr 4d lies far down, among the s bands, which pull its lower mark down to −9.3 eV, and can pull its centre too, which comes out at −3.23 eV, so neither is given as a value.", "Part of Sn 5p lies far down, among the s bands, which pull its lower mark down to −12.9 eV, and can pull its centre too, which comes out at −4.60 eV, so neither is given as a value.", "The remaining notes are on the crystal's structure and ground state.", "At its size, the gap in r²SCAN+rVV10 is typically 20 to 40% too narrow, by our tests, and can be under half the real one."]}, "run_times": {"this_property": ["Our DFT code, r²SCAN+rVV10 single point with density of states (13 atoms, 5×5×5 k-mesh, 9×9×9 k-mesh for the density of states): 46 s on 16 vCPUs (AMD EPYC)."]}}